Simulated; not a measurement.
{"series": "Core levels after a step on several surfaces: first GaEt₃ binds at X–H and loses Et as C₂H₆; and in this step H₂O replaces the grafted group's Et with OH, releasing C₂H₆", "what_changes": "the surface", "about": "These values are gathered from the members' own records, and the series may have further members that aren't given here. A pair of members is compared in the methods that have both. The methods disagree on it if two put it in opposite orders, each by more than any stated margin, and it's otherwise too close to tell if one is within that margin. Signs are counted likewise. A percentage is null where the mean size is within the margin. Agreement between methods doesn't show that they're right.", "quantities": [{"quantity": "Ga 2p3/2 binding energy from the clean face's vacuum level, in eV", "methods_and_checks": ["Plane-wave PAW DFT in VASP 6.6.1, as the difference of total energies with and without a core hole, corrected on a surface for the hole's periodic images. Each functional takes the same structure, which r²SCAN+rVV10 in our DFT code relaxed, mostly from a learned potential's proposal. Each element's binding energies are tied to one measured line, so the functionals' agreement on their size shows little, and it's their changes between members that test them. The runs have a frozen core, and on our test molecules r²SCAN's 2p shifts of Al, Si, P and S were on average 6 to 7% larger than all-electron PySCF's, by up to 0.6 eV, and some metals' were off by as large a share or more. A small shift whose initial- and final-state parts nearly cancel can be off by a larger one. A member with unlike atoms of an element gives the sort that its note names. Unless the quantity names an element, that atom can be of another element from one member to the next, as the one that binds comes first. Outside metals each face has its own zero, its vacuum level, so a change of binding energy between faces includes that of their potentials, and spectra wouldn't show it as it stands. Members can differ in their site and coverage, and their own records have the known errors."], "members": [{"member": "amorphous InGaZnO₄ with 6.9 OH per nm²", "note": "2p3/2 of Ga in C2H6GaO, bonded to O and C, and to 2 O of the surface; its own record has a doubt; its sort is unchecked against measurements", "r²SCAN": 1122.01, "HSE06": 1122.11, "PBEsol": 1121.86}, {"member": "hydroxylated bixbyite In₂O₃(111), with 3.4 bridging OH per nm²", "note": "2p3/2 of Ga in C2H6GaO, bonded to O and C, and to 2 O of the surface; its sort is unchecked against measurements", "r²SCAN": 1121.46, "HSE06": 1121.52, "PBEsol": 1121.35}, {"member": "hydroxylated monoclinic HfO₂(-111), with 2.3 terminal OH and 2.3 bridging OH per nm²", "note": "2p3/2 of Ga in C2H6GaO, bonded to O and C, and to 2 O of the surface; its sort is unchecked against measurements", "r²SCAN": 1122.69, "HSE06": 1122.78, "PBEsol": 1122.53}, {"member": "hydroxylated rutile SnO₂(110), with 4.7 terminal OH and 4.7 bridging OH per nm²", "note": "2p3/2 of Ga in C2H6GaO, bonded to O and C, and to 2 O of the surface; its sort is unchecked against measurements", "r²SCAN": 1122.7, "HSE06": 1122.8, "PBEsol": 1122.49}, {"member": "hydroxylated wurtzite ZnO(0001), with 5.6 bridging OH per nm²", "note": "2p3/2 of Ga in C2H6GaO, bonded to O and C, and to 2 O of the surface; its own record has a doubt; its sort is unchecked against measurements", "r²SCAN": 1120.18, "HSE06": 1120.22, "PBEsol": 1120.08}, {"member": "hydroxylated β-Ga₂O₃(010), with 5.8 terminal OH and 5.8 bridging OH per nm²", "note": "2p3/2 of Ga in C2H6GaO, bonded to O and C, and to 2 O of the surface; its sort is unchecked against measurements", "r²SCAN": 1122.85, "HSE06": 1122.96, "PBEsol": 1122.63}, {"member": "α-cristobalite SiO₂(101) with 4.9 single silanols per nm²", "note": "2p3/2 of Ga in C2H6GaO, bonded to O and C, and to 2 O of the surface; its sort is unchecked against measurements", "r²SCAN": 1123.51, "HSE06": 1123.59, "PBEsol": 1123.34}], "agreement": {"margin": 0.1, "all methods": {"on_each_member's_sign": {"agree": 7, "disagree": 0}, "on_each_pair's_order": {"agree": 19, "disagree": 0, "too_close_to_tell": 2}}, "HSE06 against r²SCAN": {"on_each_member's_sign": {"agree": 7, "disagree": 0}, "on_each_pair's_order": {"agree": 20, "disagree": 0, "too_close_to_tell": 1}, "mean_difference": 0.0829, "mean_absolute_difference_as_percent_of_the_mean_size": 0.0, "mean_absolute_difference_in_changes_between_members_as_percent_of_their_mean_size": 2.3}, "PBEsol against r²SCAN": {"on_each_member's_sign": {"agree": 7, "disagree": 0}, "on_each_pair's_order": {"agree": 19, "disagree": 0, "too_close_to_tell": 2}, "mean_difference": -0.16, "mean_absolute_difference_as_percent_of_the_mean_size": 0.0, "mean_absolute_difference_in_changes_between_members_as_percent_of_their_mean_size": 4.3}}}, {"quantity": "O 1s binding energy from the clean face's vacuum level, in eV", "methods_and_checks": ["Plane-wave PAW DFT in VASP 6.6.1, as the difference of total energies with and without a core hole, corrected on a surface for the hole's periodic images. Each functional takes the same structure, which r²SCAN+rVV10 in our DFT code relaxed, mostly from a learned potential's proposal. Each element's binding energies are tied to one measured line, so the functionals' agreement on their size shows little, and it's their changes between members that test them. The runs have a frozen core, and on our test molecules r²SCAN's 2p shifts of Al, Si, P and S were on average 6 to 7% larger than all-electron PySCF's, by up to 0.6 eV, and some metals' were off by as large a share or more. A small shift whose initial- and final-state parts nearly cancel can be off by a larger one. A member with unlike atoms of an element gives the sort that its note names. Unless the quantity names an element, that atom can be of another element from one member to the next, as the one that binds comes first. Outside metals each face has its own zero, its vacuum level, so a change of binding energy between faces includes that of their potentials, and spectra wouldn't show it as it stands. Members can differ in their site and coverage, and their own records have the known errors."], "members": [{"member": "amorphous InGaZnO₄ with 6.9 OH per nm²", "note": "1s of O in C2H6GaO, bonded to H and Ga, and to Ga of the surface; its own record has a doubt; its sort is unchecked against measurements", "r²SCAN": 536.31, "HSE06": 536.3, "PBEsol": 536.3}, {"member": "hydroxylated bixbyite In₂O₃(111), with 3.4 bridging OH per nm²", "note": "1s of O in C2H6GaO, bonded to H and Ga; its sort is unchecked against measurements", "r²SCAN": 536.03, "HSE06": 535.98, "PBEsol": 536.08}, {"member": "hydroxylated monoclinic HfO₂(-111), with 2.3 terminal OH and 2.3 bridging OH per nm²", "note": "1s of O in C2H6GaO, bonded to H and Ga, and to Hf of the surface; its sort is unchecked against measurements", "r²SCAN": 537.18, "HSE06": 537.17, "PBEsol": 537.18}, {"member": "hydroxylated rutile SnO₂(110), with 4.7 terminal OH and 4.7 bridging OH per nm²", "note": "1s of O in C2H6GaO, bonded to H and Ga; its sort is unchecked against measurements", "r²SCAN": 536.5, "HSE06": 536.49, "PBEsol": 536.49}, {"member": "hydroxylated wurtzite ZnO(0001), with 5.6 bridging OH per nm²", "note": "1s of O in C2H6GaO, bonded to H and Ga, and to Zn of the surface; its own record has a doubt; its sort is unchecked against measurements", "r²SCAN": 534.99, "HSE06": 534.94, "PBEsol": 535.0}, {"member": "hydroxylated β-Ga₂O₃(010), with 5.8 terminal OH and 5.8 bridging OH per nm²", "note": "1s of O in C2H6GaO, bonded to H and Ga, and to Ga of the surface; its sort is unchecked against measurements", "r²SCAN": 537.25, "HSE06": 537.24, "PBEsol": 537.21}, {"member": "α-cristobalite SiO₂(101) with 4.9 single silanols per nm²", "note": "1s of O in C2H6GaO, bonded to H and Ga; its sort is unchecked against measurements", "r²SCAN": 537.64, "HSE06": 537.61, "PBEsol": 537.68}], "agreement": {"margin": 0.1, "all methods": {"on_each_member's_sign": {"agree": 7, "disagree": 0}, "on_each_pair's_order": {"agree": 20, "disagree": 0, "too_close_to_tell": 1}}, "HSE06 against r²SCAN": {"on_each_member's_sign": {"agree": 7, "disagree": 0}, "on_each_pair's_order": {"agree": 20, "disagree": 0, "too_close_to_tell": 1}, "mean_difference": -0.0243, "mean_absolute_difference_as_percent_of_the_mean_size": 0.0, "mean_absolute_difference_in_changes_between_members_as_percent_of_their_mean_size": 2.0}, "PBEsol against r²SCAN": {"on_each_member's_sign": {"agree": 7, "disagree": 0}, "on_each_pair's_order": {"agree": 20, "disagree": 0, "too_close_to_tell": 1}, "mean_difference": 0.00571, "mean_absolute_difference_as_percent_of_the_mean_size": 0.0, "mean_absolute_difference_in_changes_between_members_as_percent_of_their_mean_size": 3.5}}}, {"quantity": "C 1s binding energy from the clean face's vacuum level, in eV", "methods_and_checks": ["Plane-wave PAW DFT in VASP 6.6.1, as the difference of total energies with and without a core hole, corrected on a surface for the hole's periodic images. Each functional takes the same structure, which r²SCAN+rVV10 in our DFT code relaxed, mostly from a learned potential's proposal. Each element's binding energies are tied to one measured line, so the functionals' agreement on their size shows little, and it's their changes between members that test them. The runs have a frozen core, and on our test molecules r²SCAN's 2p shifts of Al, Si, P and S were on average 6 to 7% larger than all-electron PySCF's, by up to 0.6 eV, and some metals' were off by as large a share or more. A small shift whose initial- and final-state parts nearly cancel can be off by a larger one. A member with unlike atoms of an element gives the sort that its note names. Unless the quantity names an element, that atom can be of another element from one member to the next, as the one that binds comes first. Outside metals each face has its own zero, its vacuum level, so a change of binding energy between faces includes that of their potentials, and spectra wouldn't show it as it stands. Members can differ in their site and coverage, and their own records have the known errors."], "members": [{"member": "amorphous InGaZnO₄ with 6.9 OH per nm²", "note": "1s of C in C2H6GaO, bonded to 2 H, C and Ga; its own record has a doubt; its sort is unchecked against measurements", "r²SCAN": 288.8, "HSE06": 288.85, "PBEsol": 288.91}, {"member": "hydroxylated bixbyite In₂O₃(111), with 3.4 bridging OH per nm²", "note": "1s of C in C2H6GaO, bonded to 2 H, C and Ga; its sort is unchecked against measurements", "r²SCAN": 288.42, "HSE06": 288.45, "PBEsol": 288.54}, {"member": "hydroxylated monoclinic HfO₂(-111), with 2.3 terminal OH and 2.3 bridging OH per nm²", "note": "1s of C in C2H6GaO, bonded to 2 H, C and Ga; its sort is unchecked against measurements", "r²SCAN": 289.6, "HSE06": 289.65, "PBEsol": 289.69}, {"member": "hydroxylated rutile SnO₂(110), with 4.7 terminal OH and 4.7 bridging OH per nm²", "note": "1s of C in C2H6GaO, bonded to 2 H, C and Ga; its sort is unchecked against measurements", "r²SCAN": 289.28, "HSE06": 289.32, "PBEsol": 289.35}, {"member": "hydroxylated wurtzite ZnO(0001), with 5.6 bridging OH per nm²", "note": "1s of C in C2H6GaO, bonded to 2 H, C and Ga; its own record has a doubt; its sort is unchecked against measurements", "r²SCAN": 287.56, "HSE06": 287.6, "PBEsol": 287.69}, {"member": "hydroxylated β-Ga₂O₃(010), with 5.8 terminal OH and 5.8 bridging OH per nm²", "note": "1s of C in C2H6GaO, bonded to 2 H, C and Ga; its sort is unchecked against measurements", "r²SCAN": 289.42, "HSE06": 289.48, "PBEsol": 289.48}, {"member": "α-cristobalite SiO₂(101) with 4.9 single silanols per nm²", "note": "1s of C in C2H6GaO, bonded to 2 H, C and Ga; its sort is unchecked against measurements", "r²SCAN": 289.98, "HSE06": 290.02, "PBEsol": 290.08}], "agreement": {"margin": 0.1, "all methods": {"on_each_member's_sign": {"agree": 7, "disagree": 0}, "on_each_pair's_order": {"agree": 21, "disagree": 0}}, "HSE06 against r²SCAN": {"on_each_member's_sign": {"agree": 7, "disagree": 0}, "on_each_pair's_order": {"agree": 21, "disagree": 0}, "mean_difference": 0.0443, "mean_absolute_difference_as_percent_of_the_mean_size": 0.0, "mean_absolute_difference_in_changes_between_members_as_percent_of_their_mean_size": 1.2}, "PBEsol against r²SCAN": {"on_each_member's_sign": {"agree": 7, "disagree": 0}, "on_each_pair's_order": {"agree": 21, "disagree": 0}, "mean_difference": 0.0971, "mean_absolute_difference_as_percent_of_the_mean_size": 0.0, "mean_absolute_difference_in_changes_between_members_as_percent_of_their_mean_size": 3.2}}}, {"quantity": "shift from the substrate's own line, of a surface atom that the species has changed, in eV", "methods_and_checks": ["Plane-wave PAW DFT in VASP 6.6.1, as the difference of total energies with and without a core hole, corrected on a surface for the hole's periodic images. Each functional takes the same structure, which r²SCAN+rVV10 in our DFT code relaxed, mostly from a learned potential's proposal. Each element's binding energies are tied to one measured line, so the functionals' agreement on their size shows little, and it's their changes between members that test them. The runs have a frozen core, and on our test molecules r²SCAN's 2p shifts of Al, Si, P and S were on average 6 to 7% larger than all-electron PySCF's, by up to 0.6 eV, and some metals' were off by as large a share or more. A small shift whose initial- and final-state parts nearly cancel can be off by a larger one. A member with unlike atoms of an element gives the sort that its note names. Unless the quantity names an element, that atom can be of another element from one member to the next, as the one that binds comes first. Outside metals each face has its own zero, its vacuum level, so a change of binding energy between faces includes that of their potentials, and spectra wouldn't show it as it stands. Members can differ in their site and coverage, and their own records have the known errors."], "members": [{"member": "amorphous InGaZnO₄ with 6.9 OH per nm²", "note": "1s of surface O bonded to Ga and In, and to Ga of the species; its own record has a doubt; its sort is unchecked against measurements", "r²SCAN": 0.37, "HSE06": 0.38, "PBEsol": 0.41}, {"member": "hydroxylated bixbyite In₂O₃(111), with 3.4 bridging OH per nm²", "note": "1s of surface O bonded to 3 In, and to Ga of the species; its sort is unchecked against measurements", "r²SCAN": 0.49, "HSE06": 0.49, "PBEsol": 0.47}, {"member": "hydroxylated monoclinic HfO₂(-111), with 2.3 terminal OH and 2.3 bridging OH per nm²", "note": "1s of surface O bonded to 2 Hf, and to Ga of the species; its sort is unchecked against measurements", "r²SCAN": -0.07, "HSE06": -0.07, "PBEsol": -0.06}, {"member": "hydroxylated rutile SnO₂(110), with 4.7 terminal OH and 4.7 bridging OH per nm²", "note": "1s of surface O bonded to 2 Sn, and to Ga of the species; its sort is unchecked against measurements", "r²SCAN": 0.13, "HSE06": 0.11, "PBEsol": 0.18}, {"member": "hydroxylated wurtzite ZnO(0001), with 5.6 bridging OH per nm²", "note": "1s of surface O bonded to 2 Zn, and to Ga of the species; its own record has a doubt; its sort is unchecked against measurements. Its polar slab has a field that, by a PBEsol test of one ending, lowers the top's lines against the substrate's own by roughly 0.2 eV, which can be most of a shift.", "r²SCAN": -0.72, "HSE06": -0.66, "PBEsol": -0.74}, {"member": "hydroxylated β-Ga₂O₃(010), with 5.8 terminal OH and 5.8 bridging OH per nm²", "note": "1s of surface O bonded to 2 Ga, and to Ga of the species; its sort is unchecked against measurements", "r²SCAN": 0.31, "HSE06": 0.3, "PBEsol": 0.32}, {"member": "α-cristobalite SiO₂(101) with 4.9 single silanols per nm²", "note": "1s of surface O bonded to Si, and to Ga of the species; its sort is unchecked against measurements", "r²SCAN": -1.34, "HSE06": -1.36, "PBEsol": -1.26}], "agreement": {"margin": 0.1, "all methods": {"on_each_member's_sign": {"agree": 6, "disagree": 0, "too_close_to_tell": 1}, "on_each_pair's_order": {"agree": 19, "disagree": 0, "too_close_to_tell": 2}}, "HSE06 against r²SCAN": {"on_each_member's_sign": {"agree": 6, "disagree": 0, "too_close_to_tell": 1}, "on_each_pair's_order": {"agree": 20, "disagree": 0, "too_close_to_tell": 1}, "mean_difference": 0.00286, "mean_absolute_difference_as_percent_of_the_mean_size": 3.5, "mean_absolute_difference_in_changes_between_members_as_percent_of_their_mean_size": 3.9}, "PBEsol against r²SCAN": {"on_each_member's_sign": {"agree": 6, "disagree": 0, "too_close_to_tell": 1}, "on_each_pair's_order": {"agree": 19, "disagree": 0, "too_close_to_tell": 2}, "mean_difference": 0.0214, "mean_absolute_difference_as_percent_of_the_mean_size": 6.7, "mean_absolute_difference_in_changes_between_members_as_percent_of_their_mean_size": 5.8}}}]}